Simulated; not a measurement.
{"formula": "CoS", "space_group": "C2/m", "property": "relaxed structure and formation energy", "method": {"name": "r²SCAN+rVV10", "program": "dft", "known_error": "On layered crystals in our tests, it missed measured formation enthalpies by 0.08 eV per atom and volumes by 1.9% on average. Its competing phases and elements may have used any of our builds. Put on one zero, their energies agreed within 0.13 meV per atom in nine of ten, but about one magnetic run in fifty ended in another state."}, "notes": ["A learned potential took the relaxation's first steps, and DFT finished it. No distortion of lower symmetry was looked for, except any that an order of spins or orbitals brings, so the crystal may be unstable against one.", "The hull is built from a list of measured and predicted phases of these elements, in the same method. Most of those were relaxed by a learned potential and then loosely by DFT, which in a few left the potential's cell as it was.", "In our tests the cohesive energies of 22 transition metals missed by 0.4 eV per atom on average, and a compound carries its elements' errors in proportion.", "The states at the Fermi level are averaged over about 0.1 eV.", "Without a U, r²SCAN+rVV10 can turn an insulating sulfide or selenide with moments into a metal, as r²SCAN did GaV₄S₈ in our tests, though most such metals had no gap in HSE06 either.", "r²SCAN+rVV10 can give a metal moments that are too large, or that the real one lacks, and can choose the wrong order."], "structure": {"cell": {"a": 6.372, "b": 3.527, "c": 6.287, "beta": 110.2}, "sites": [["Co", "4i", 0.1185, 0, 0.3716], ["S", "4i", 0.246, 0, 0.7457]], "relaxed_in": "r²SCAN+rVV10", "before_relaxation": {"source": "a calculated one from the Alexandria database", "space_group": "R-3m", "cell": {"a": 3.57, "c": 19.187}, "sites": [["Co", "6c", 0, 0, 0.2069], ["S", "6c", 0, 0, 0.093]]}}, "values": {"formation_energy_eV_per_atom": -0.349, "energy_above_hull_meV_per_atom": 145, "cohesive_energy_eV_per_atom": 4.38, "band_gap_eV": 0.0, "states_at_fermi_level_per_eV_per_atom": 0.46, "unenhanced_sommerfeld_coefficient_mJ_per_K2_per_mol_of_atoms": 1.07, "density_g_per_cm3": 4.56, "volume_Å3_per_atom": 16.57, "magnetic_order": "antiferromagnetic", "kind_of_order_is_decided_in_this_method": true, "net_moment_μB_per_formula_unit": 0.0, "dimensions_of_bonding": 2, "is_polar": false, "nearest_neighbours_Å": {"Co–S": 2.18}, "neighbours": {"Co": "4 S (1 at 2.18, 2 at 2.20 and 1 at 2.21 Å) and 3 Co (1 at 2.56 and 2 at 2.58 Å) [CoS₄ tetrahedron]", "S": "4 Co (1 at 2.18, 2 at 2.20 and 1 at 2.21 Å)"}, "lowest_mixture_of_other_formulas": [{"formula": "Co3S4", "space_group": "Fd-3m", "share_of_atoms": 0.875, "formation_energy_eV_per_atom": -0.559, "structure_is_from": "the Materials Project"}, {"formula": "Co", "share_of_atoms": 0.125}], "energy_above_that_mixture_meV_per_atom": 140}, "measured": ["Measured on CoS (P63/mmc): cohesive energy 805 kJ/mol (heats of formation).", "Measured on CoS (P63/mmc): cohesive energy 4.1 eV per atom.", "Measured on CoS (P63/mmc): density 5.95 g/cm³.", "Measured on CoS (P63/mmc): density 5.45 g/cm³ (sulfur-rich CoS1+x, x = 0.04-0.13).", "Measured on CoS (α): formation enthalpy -19.8 kcal/mol, or -0.429 eV/atom (298 K).", "Measured on CoS (P63/mmc): formation enthalpy -80.8 kJ/mol, or -0.419 eV/atom (298 K).", "Measured on CoS (α): formation enthalpy -19.8 kcal/mol (298 K).", "Measured on CoS (P63/mmc): volume 12.66 Å³/atom (diffraction)."], "notes_on_the_results": {"notes": ["The crystal's relaxation began in space group R-3m with 4 atoms in the primitive cell, and didn't keep that symmetry.", "Through its 4 S, Co shares edges with 3 Co, and corners with 6 Co (Co–S–Co 107 to 112°).", "The strongest bonds, judged by their lengths, form layers, and the shortest contact between those is S–S at 3.64 Å.", "The formation energy is relative to ferromagnetic fcc Co (lower in r²SCAN+rVV10 than its usual form) and orthorhombic S₈.", "The crystal lies 145 meV per atom above another structure of this formula, one from our own calculations in space group F-43m. That structure has a formation energy of −0.494 eV per atom and 17.3 Å³ per atom, and is listed with 2 atoms in its primitive cell. On its own mesh of k-points, that structure's gap is 0.7 eV in r²SCAN+rVV10 (a full calculation may find another magnetic order, and a gap that differs by about 1 eV)."]}, "run_times": {"relaxation_and_ground_state": ["The learned potential PET-OMat, first guess at the structure, which DFT may not use (4 atoms): 8 s on 4 vCPUs (AMD EPYC).", "r²SCAN+rVV10 single point, 23 runs: from 6 s (4 atoms, 500 k-points, light settings) to 23 s (8 atoms, 80 k-points, spin-polarised) on 4 vCPUs (Intel Xeon), summing to 4.3 min.", "r²SCAN+rVV10 single point, 12 runs (spin-polarised, light settings): from 5 s (8 atoms, 256 k-points) to 12 s (16 atoms, 128 k-points) on 16 vCPUs, summing to 79 s.", "r²SCAN+rVV10 relaxation, 2 runs (4 atoms): 12 s (784 k-points, 6 steps) and 14 s (578 k-points, 8 steps) on 4 vCPUs (Intel Xeon).", "r²SCAN+rVV10 relaxation, 22 runs: from 8 s (4 atoms, 4,000 k-points, 4 steps) to 49 s (8 atoms, 270 k-points, spin-polarised, 21 steps) on 16 vCPUs, summing to 8.8 min.", "r²SCAN+rVV10 single point with band energies (8 atoms, 768 k-points, bands at 499 k-points, spin-polarised): 17 s on 16 vCPUs (AMD EPYC).", "Together these used 3.1 vCPU-hours."]}}